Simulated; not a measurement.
{"series": "Core levels after adsorption of SiCl4 on β-Si₃N₄(0001)", "what_changes": "how the surface is ended", "about": "These values are gathered from the members' own records, and the series may have further members that aren't given here. A pair of members is compared in the methods that have both. The methods disagree on it if two put it in opposite orders, each by more than any stated margin, and it's otherwise too close to tell if one is within that margin. Signs are counted likewise. A percentage is null where the mean size is within the margin. Agreement between methods doesn't show that they're right.", "quantities": [{"quantity": "Si 2p3/2 binding energy from the clean face's vacuum level, in eV", "methods_and_checks": ["Plane-wave PAW DFT in VASP 6.6.1, as the difference of total energies with and without a core hole, corrected on a surface for the hole's periodic images. Each functional takes the same structure, which r²SCAN+rVV10 in our DFT code relaxed, mostly from a learned potential's proposal. Each element's binding energies are tied to one measured line, so the functionals' agreement on their size shows little, and it's their changes between members that test them. The runs have a frozen core, and on our test molecules r²SCAN's 2p shifts of Al, Si, P and S were on average 6 to 7% larger than all-electron PySCF's, by up to 0.6 eV, and some metals' were off by as large a share or more. A small shift whose initial- and final-state parts nearly cancel can be off by a larger one. A member with unlike atoms of an element gives the sort that its note names. Unless the quantity names an element, that atom can be of another element from one member to the next, as the one that binds comes first. Outside metals each face has its own zero, its vacuum level, so a change of binding energy between faces includes that of their potentials, and spectra wouldn't show it as it stands. Members can differ in their site and coverage, and their own records have the known errors."], "members": [{"member": "bare β-Si₃N₄(0001)", "note": "2p3/2 of Si in SiCl4, bonded to 4 Cl, and to N of the surface; its own record has a doubt; its sort is unchecked against measurements. Its energy was slow to settle, probably as electrons drifted into a level that the hole pulls down, so every functional's value may include some or all of that transfer.", "HSE06": 110.15, "PBEsol": 109.58}, {"member": "β-Si₃N₄(0001) with 6.0 NH₂ and 6.0 NH per nm²", "note": "2p3/2 of Si in SiCl4, bonded to 4 Cl, and to N of the surface; its own record has a doubt; its sort is unchecked against measurements", "r²SCAN": 107.34, "HSE06": 107.43, "PBEsol": 107.1}]}, {"quantity": "shift from free SiCl4's Si bonded to 4 Cl, in eV", "methods_and_checks": ["Plane-wave PAW DFT in VASP 6.6.1, as the difference of total energies with and without a core hole, corrected on a surface for the hole's periodic images. Each functional takes the same structure, which r²SCAN+rVV10 in our DFT code relaxed, mostly from a learned potential's proposal. Each element's binding energies are tied to one measured line, so the functionals' agreement on their size shows little, and it's their changes between members that test them. The runs have a frozen core, and on our test molecules r²SCAN's 2p shifts of Al, Si, P and S were on average 6 to 7% larger than all-electron PySCF's, by up to 0.6 eV, and some metals' were off by as large a share or more. A small shift whose initial- and final-state parts nearly cancel can be off by a larger one. A member with unlike atoms of an element gives the sort that its note names. Unless the quantity names an element, that atom can be of another element from one member to the next, as the one that binds comes first. Outside metals each face has its own zero, its vacuum level, so a change of binding energy between faces includes that of their potentials, and spectra wouldn't show it as it stands. Members can differ in their site and coverage, and their own records have the known errors."], "members": [{"member": "bare β-Si₃N₄(0001)", "note": "2p3/2 of Si in SiCl4, bonded to 4 Cl, and to N of the surface; counted from free SiCl4's Si bonded to 4 Cl; its own record has a doubt; its sort is unchecked against measurements. Its energy was slow to settle, probably as electrons drifted into a level that the hole pulls down, so every functional's value may include some or all of that transfer.", "HSE06": -0.13, "PBEsol": -0.41}, {"member": "β-Si₃N₄(0001) with 6.0 NH₂ and 6.0 NH per nm²", "note": "2p3/2 of Si in SiCl4, bonded to 4 Cl, and to N of the surface; counted from free SiCl4's Si bonded to 4 Cl; its own record has a doubt; its sort is unchecked against measurements", "r²SCAN": -2.86, "HSE06": -2.85, "PBEsol": -2.89}]}, {"quantity": "Cl 2p3/2 binding energy from the clean face's vacuum level, in eV", "methods_and_checks": ["Plane-wave PAW DFT in VASP 6.6.1, as the difference of total energies with and without a core hole, corrected on a surface for the hole's periodic images. Each functional takes the same structure, which r²SCAN+rVV10 in our DFT code relaxed, mostly from a learned potential's proposal. Each element's binding energies are tied to one measured line, so the functionals' agreement on their size shows little, and it's their changes between members that test them. The runs have a frozen core, and on our test molecules r²SCAN's 2p shifts of Al, Si, P and S were on average 6 to 7% larger than all-electron PySCF's, by up to 0.6 eV, and some metals' were off by as large a share or more. A small shift whose initial- and final-state parts nearly cancel can be off by a larger one. A member with unlike atoms of an element gives the sort that its note names. Unless the quantity names an element, that atom can be of another element from one member to the next, as the one that binds comes first. Outside metals each face has its own zero, its vacuum level, so a change of binding energy between faces includes that of their potentials, and spectra wouldn't show it as it stands. Members can differ in their site and coverage, and their own records have the known errors."], "members": [{"member": "bare β-Si₃N₄(0001)", "note": "2p3/2 of Cl in SiCl4, bonded to Si, and to Si of the surface; the mean of 1 at 206.14 and 2 at 206.62 in r²SCAN; its sort is unchecked against measurements", "r²SCAN": 206.46, "HSE06": 206.45, "PBEsol": 206.39}, {"member": "β-Si₃N₄(0001) with 6.0 NH₂ and 6.0 NH per nm²", "note": "2p3/2 of Cl in SiCl4, bonded to Si; the mean of 2 at 202.67 and 2 at 203.61 in r²SCAN; its own record has a doubt; its sort is unchecked against measurements", "r²SCAN": 203.14, "HSE06": 203.11, "PBEsol": 203.15}], "agreement": {"margin": 0.1, "all methods": {"on_each_member's_sign": {"agree": 2, "disagree": 0}, "on_each_pair's_order": {"agree": 1, "disagree": 0}}, "HSE06 against r²SCAN": {"on_each_member's_sign": {"agree": 2, "disagree": 0}, "on_each_pair's_order": {"agree": 1, "disagree": 0}, "mean_difference": -0.02, "mean_absolute_difference_as_percent_of_the_mean_size": 0.0, "mean_absolute_difference_in_changes_between_members_as_percent_of_their_mean_size": 0.6}, "PBEsol against r²SCAN": {"on_each_member's_sign": {"agree": 2, "disagree": 0}, "on_each_pair's_order": {"agree": 1, "disagree": 0}, "mean_difference": -0.03, "mean_absolute_difference_as_percent_of_the_mean_size": 0.0, "mean_absolute_difference_in_changes_between_members_as_percent_of_their_mean_size": 2.4}}}, {"quantity": "shift from free SiCl4's Cl bonded to Si, in eV", "methods_and_checks": ["Plane-wave PAW DFT in VASP 6.6.1, as the difference of total energies with and without a core hole, corrected on a surface for the hole's periodic images. Each functional takes the same structure, which r²SCAN+rVV10 in our DFT code relaxed, mostly from a learned potential's proposal. Each element's binding energies are tied to one measured line, so the functionals' agreement on their size shows little, and it's their changes between members that test them. The runs have a frozen core, and on our test molecules r²SCAN's 2p shifts of Al, Si, P and S were on average 6 to 7% larger than all-electron PySCF's, by up to 0.6 eV, and some metals' were off by as large a share or more. A small shift whose initial- and final-state parts nearly cancel can be off by a larger one. A member with unlike atoms of an element gives the sort that its note names. Unless the quantity names an element, that atom can be of another element from one member to the next, as the one that binds comes first. Outside metals each face has its own zero, its vacuum level, so a change of binding energy between faces includes that of their potentials, and spectra wouldn't show it as it stands. Members can differ in their site and coverage, and their own records have the known errors."], "members": [{"member": "bare β-Si₃N₄(0001)", "note": "2p3/2 of Cl in SiCl4, bonded to Si, and to Si of the surface; the mean of 1 at -0.57 and 2 at -0.10 in r²SCAN; counted from free SiCl4's Cl bonded to Si; its sort is unchecked against measurements", "r²SCAN": -0.25, "HSE06": -0.27, "PBEsol": -0.3}, {"member": "β-Si₃N₄(0001) with 6.0 NH₂ and 6.0 NH per nm²", "note": "2p3/2 of Cl in SiCl4, bonded to Si; the mean of 2 at -4.05 and 2 at -3.11 in r²SCAN; counted from free SiCl4's Cl bonded to Si; its own record has a doubt; its sort is unchecked against measurements", "r²SCAN": -3.58, "HSE06": -3.61, "PBEsol": -3.54}], "agreement": {"margin": 0.1, "all methods": {"on_each_member's_sign": {"agree": 2, "disagree": 0}, "on_each_pair's_order": {"agree": 1, "disagree": 0}}, "HSE06 against r²SCAN": {"on_each_member's_sign": {"agree": 2, "disagree": 0}, "on_each_pair's_order": {"agree": 1, "disagree": 0}, "mean_difference": -0.025, "mean_absolute_difference_as_percent_of_the_mean_size": 1.3, "mean_absolute_difference_in_changes_between_members_as_percent_of_their_mean_size": 0.3}, "PBEsol against r²SCAN": {"on_each_member's_sign": {"agree": 2, "disagree": 0}, "on_each_pair's_order": {"agree": 1, "disagree": 0}, "mean_difference": -0.005, "mean_absolute_difference_as_percent_of_the_mean_size": 2.3, "mean_absolute_difference_in_changes_between_members_as_percent_of_their_mean_size": 2.7}}}, {"quantity": "shift from the substrate's own line, of a surface atom that the species has changed, in eV", "methods_and_checks": ["Plane-wave PAW DFT in VASP 6.6.1, as the difference of total energies with and without a core hole, corrected on a surface for the hole's periodic images. Each functional takes the same structure, which r²SCAN+rVV10 in our DFT code relaxed, mostly from a learned potential's proposal. Each element's binding energies are tied to one measured line, so the functionals' agreement on their size shows little, and it's their changes between members that test them. The runs have a frozen core, and on our test molecules r²SCAN's 2p shifts of Al, Si, P and S were on average 6 to 7% larger than all-electron PySCF's, by up to 0.6 eV, and some metals' were off by as large a share or more. A small shift whose initial- and final-state parts nearly cancel can be off by a larger one. A member with unlike atoms of an element gives the sort that its note names. Unless the quantity names an element, that atom can be of another element from one member to the next, as the one that binds comes first. Outside metals each face has its own zero, its vacuum level, so a change of binding energy between faces includes that of their potentials, and spectra wouldn't show it as it stands. Members can differ in their site and coverage, and their own records have the known errors."], "members": [{"member": "bare β-Si₃N₄(0001)", "note": "2p3/2 of surface Si bonded to 3 N, and to Cl of the species; the mean of 2 at 0.27 and 1 at 1.44 in r²SCAN; its sort is unchecked against measurements", "r²SCAN": 0.66, "HSE06": 0.74, "PBEsol": 0.62}, {"member": "β-Si₃N₄(0001) with 6.0 NH₂ and 6.0 NH per nm²", "note": "1s of surface N bonded to 2 H and Si, and to Si of the species; its own record has a doubt; its sort is unchecked against measurements", "r²SCAN": 2.99, "HSE06": 3.02, "PBEsol": 2.79}], "agreement": {"margin": 0.1, "all methods": {"on_each_member's_sign": {"agree": 2, "disagree": 0}, "on_each_pair's_order": {"agree": 1, "disagree": 0}}, "HSE06 against r²SCAN": {"on_each_member's_sign": {"agree": 2, "disagree": 0}, "on_each_pair's_order": {"agree": 1, "disagree": 0}, "mean_difference": 0.055, "mean_absolute_difference_as_percent_of_the_mean_size": 3.0, "mean_absolute_difference_in_changes_between_members_as_percent_of_their_mean_size": 2.1}, "PBEsol against r²SCAN": {"on_each_member's_sign": {"agree": 2, "disagree": 0}, "on_each_pair's_order": {"agree": 1, "disagree": 0}, "mean_difference": -0.12, "mean_absolute_difference_as_percent_of_the_mean_size": 6.6, "mean_absolute_difference_in_changes_between_members_as_percent_of_their_mean_size": 6.9}}}]}